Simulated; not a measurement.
{"formula": "Na2HPO3", "space_group": "P2_1/c", "property": "Seebeck coefficient against doping and temperature", "of": {"carriers": "holes"}, "method": {"name": "Boltzmann equation at a constant relaxation time, on HSE06's bands with spin–orbit coupling, as our own script fitted them to its levels and r²SCAN's", "program": "The DFT code and BoltzTraP2 26.3.1", "known_error": "In our only tests with gaps over 1 eV in r²SCAN, on three oxides and TiCoSb, whose gaps reach 2.2 eV, it fell short of all 14 measured coefficients, typically by a third. Our checks add no k-points between the lines that a note describes, so a value can occasionally be off by several times what they show, above all where many bands cross near an edge, as in a supercell."}, "notes": ["Each mass is that of one parabolic band with as many holes and the same conductivity or Seebeck coefficient.", "The values without an axis are for grains of all orientations side by side. In so low a symmetry the axes are the conductivity's principal ones, which are found anew at each doping and temperature.", "While one sign of carrier conducts, the coefficient depends on how the relaxation time changes with energy, and not on its length. The second set of values has scattering in proportion to the density of states, which in doped crystals missed measurements by more, nearly always falling short, and sometimes had the wrong sign.", "Doping only moves the Fermi level in the static crystal's bands, which is crude at 10²¹ per cm³. Phonon drag and polarons are left out, and whether the crystal can be so doped or so heated isn't calculated.", "The remaining notes are on the crystal's structure and ground state.", "The gap in r²SCAN is typically 20 to 30% too narrow, by our tests."], "caution": "Some of these results are doubtful; see the notes after them.", "values": {"net_doping_per_cm3": [1e+18, 1e+19, 1e+20, 1e+21], "seebeck_coefficient_microvolt_per_K": {"300 K": [729, 531, 335, 157], "600 K": [822, 623, 426, 232], "900 K": [861, 663, 464, 267]}, "seebeck_coefficient_with_scattering_by_density_of_states_microvolt_per_K": {"300 K": [654, 455, 259, 81], "600 K": [775, 577, 379, 193], "900 K": [840, 641, 444, 252]}, "seebeck_coefficient_by_axis_microvolt_per_K": {"best conducting": {"300 K": [713, 515, 320, 144], "600 K": [816, 618, 420, 228], "900 K": [863, 664, 466, 270]}, "second": {"300 K": [750, 552, 355, 172], "600 K": [831, 632, 434, 238], "900 K": [861, 662, 464, 265]}, "third": {"300 K": [null, null, null, null], "600 K": [818, 619, 421, 226], "900 K": [858, 660, 461, 264]}}, "conductivity_over_relaxation_time_1e18_per_ohm_m_s": {"300 K": [0.0025, 0.025, 0.24, 1.9], "600 K": [0.0013, 0.013, 0.13, 1.2], "900 K": [0.00099, 0.0099, 0.098, 0.94]}, "conductivity_over_relaxation_time_by_axis_1e18_per_ohm_m_s": {"best conducting": {"300 K": [0.0035, 0.035, 0.33, 2.4], "600 K": [0.0017, 0.017, 0.16, 1.5], "900 K": [0.0012, 0.012, 0.12, 1.2]}, "second": {"300 K": [0.0025, 0.025, 0.24, 2.1], "600 K": [0.0015, 0.015, 0.14, 1.4], "900 K": [0.0011, 0.011, 0.11, 1.1]}, "third": {"300 K": [null, null, null, null], "600 K": [0.00083, 0.0083, 0.082, 0.74], "900 K": [0.00061, 0.0061, 0.061, 0.57]}}, "fermi_level_below_the_valence_band_top_eV": {"300 K": [-0.16, -0.1, -0.04, 0.02], "600 K": [-0.4, -0.28, -0.16, -0.03], "900 K": [-0.64, -0.46, -0.28, -0.1]}, "conductivity_mass_in_electron_masses": {"300 K": [11, 11, 12, 15], "600 K": [21, 21, 22, 24], "900 K": [28, 29, 29, 30]}, "seebeck_mass_in_electron_masses": {"300 K": [6.2, 6.2, 6.2, 6.5], "600 K": [6.4, 6.4, 6.3, 6.3], "900 K": [5.7, 5.7, 5.7, 5.6]}, "highest_power_factor_over_relaxation_time_1e10_W_per_m_K2_s": {"300 K": 4.8, "600 K": 6.4, "900 K": 6.7}, "doping_at_that_power_factor_per_cm3": {"300 K": 8e+20, "600 K": 1e+21, "900 K": 1e+21}, "seebeck_coefficient_at_that_power_factor_microvolt_per_K": {"300 K": 173, "600 K": 232, "900 K": 267}, "gap_of_these_bands_eV": 7.6}, "structure": {"cell": {"a": 4.987, "b": 6.92, "c": 10.723, "beta": 115.47}, "sites": [["Na", "4e", 0.0258, 0.0615, 0.2552], ["Na", "4e", 0.381, 0.1957, 0.6056], ["H", "4e", 0.4246, 0.5692, 0.5864], ["P", "4e", 0.2573, 0.7383, 0.5729], ["O", "4e", 0.0117, 0.1851, 0.9017], ["O", "4e", 0.1694, 0.6902, 0.9252], ["O", "4e", 0.4631, 0.6232, 0.1846]], "relaxed_in": "r²SCAN", "starting_structure": "a calculated one from the Materials Project"}, "ground_state": {"method": "r²SCAN", "program": "dft", "energy_above_hull_meV_per_atom": 0, "magnetic_order": "none"}, "notes_on_the_results": {"notes": ["The holes are so heavy that they may hop rather than move in bands, which the calculation assumes.", "The bands are r²SCAN's, corrected by a fit to HSE06's own levels at 38 k-points. Near the edges the fit misses a point that is left out of it by about 2 meV, on average.", "The bands have a gap of 7.60 eV.", "Within 0.3 eV of their top, the valence bands have maxima at the zone-boundary point k = (0.5, 0, 0) (one valley), at the zone-boundary point k = (0.5, 0, −0.5) (one valley, 0.05 eV lower), at a point near k = (0.29, 0.5, −0.69) (2 valleys, 0.08 eV lower), at a point near k = (0.5, 0.32, 0) (2 valleys, 0.15 eV lower) and further off at other points. Here k is in the reciprocal axes of the conventional cell. Valleys with a barrier of under 15 meV between them count as one. Where two bands cross, the interpolation can make the crossing look like a valley.", "The sums count the calculated bands' states within 1.2 eV of the band edges, with BoltzTraP2's limit on the Fermi function's argument (fd._FD_XMAX) set to 60. For the second set, our script finds the mean squared velocity at each energy in bins of 0.005 meV, on up to eight randomly shifted k-meshes.", "BoltzTraP2 interpolated the bands from 452 k-points that symmetry leaves distinct, and misses further points near the edges by about 2 meV. The crystal's lattice planes lie up to 9.7 Å apart, so each k-point near a band edge was put on a line of 12 across the zone, at right angles to those planes. As a check, the sums were repeated with lines of half as many, and with a Fourier series that is smoother from one line to the next, each time with other random shifts. That changes the given tables of Seebeck coefficients and conductivities by 4% or less, with a coefficient's size taken as at least 86 μV/K and at most 500. Any that it changes by over 5%, or doesn't give, is null, as is an axis's coefficient wherever its conductivity is. So is any mass or power factor that rests on one, or itself changes by over 10%, or whose best doping isn't settled.", "The highest power factor is sought among the dopings of 10¹⁷ to 10²¹ per cm³ that give the coefficient the carriers' own sign, and leave the Fermi level within 0.5 eV of the gap. At 600 and 900 K it is still rising at one of those limits."]}, "run_times": {"this_property": ["r²SCAN+SOC single point with band energies, 6 runs (28 atoms, 30 k-points): from 14 s (bands at 4 k-points) to 46 s (bands at 64 k-points) on 16 vCPUs (AMD EPYC), summing to 3.0 min.", "Gaussian-process model of a hybrid's correction to the bands, 3 runs: 2 s each on 4 vCPUs (AMD EPYC), summing to 6 s.", "HSE06+SOC single point with band energies, 4 runs (28 atoms, 18 k-points, light settings): from 61 s (bands at 6 k-points) to 77 s (bands at 9 k-points) on 32 vCPUs (AMD EPYC), summing to 4.7 min.", "r²SCAN+SOC single point with band energies, 4 runs (28 atoms, 30 k-points, bands at 76 k-points): 91 s to 2.5 min each on 16 vCPUs (Intel Xeon), summing to 7.7 min.", "BoltzTraP2, band interpolation and Boltzmann transport, 3 runs (28 atoms, 18 bands): from 27 s to 29 s (both of those: 452 irreducible k-points) on 4 vCPUs (AMD EPYC), summing to 83 s.", "BoltzTraP2, band interpolation and search for valleys (28 atoms, 18 bands, 154 irreducible k-points): 4 s on 4 vCPUs (AMD EPYC).", "Together these used 5.4 vCPU-hours."]}}